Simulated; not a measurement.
{"formula": "Ca3Pd2Ag", "space_group": "P4/mmm", "property": "surface energy and work function", "of": {"face": "(0 0 1)", "termination": "half a plane of Ag, with Ca at 1.95 Å beneath it as cut"}, "method": {"name": "r²SCAN on a slab", "program": "dft", "known_error": "In our r²SCAN tests, work functions were 0.2 eV too low on average and up to 0.7 (37 faces of 16 crystals), and five elements' mean surface energies within 21% of measurement; compounds' are untested."}, "notes": ["The surface stress is rough: in our test on one face of a metal, it went from 0.8 to 1.9 N/m with the mesh and the thickness.", "The cut leaves half of one plane on each side, and a face that ends in a whole plane can have very different values.", "The cut breaks 31.6 Ca–Ag (3.18 Å), 7.9 Ag–Ag (3.56 Å) and 7.9 Pd–Ag (3.64 Å) bonds per nm², for the two new faces together.", "The slab is bare and stoichiometric. A learned potential (PET-OMat) chose its cut and starting positions, from which r²SCAN relaxed it. A reconstruction may have been missed, and no other thickness was tried."], "structure": {"cell": {"a": 3.56, "c": 10.734}, "sites": [["Ca", "1a", 0, 0, 0], ["Ca", "2g", 0, 0, 0.3183], ["Pd", "2h", 0.5, 0.5, 0.1606], ["Ag", "1d", 0.5, 0.5, 0.5]], "relaxed_in": "r²SCAN", "starting_structure": "a calculated one from the Alexandria database", "slab": {"atoms": 12, "thickness_A": 10.7, "surface_cell": {"a": 3.56, "b": 7.12, "gamma": 90.0}}}, "values": {"surface_energy_J_per_m2": 0.87, "work_function_eV": 3.75, "tensile_surface_stress_averaged_over_directions_N_per_m": 0.5, "outer_atoms_move_out_from_slab_middle_A": {"Ag": -0.05}}, "ground_state": {"method": "r²SCAN", "program": "dft", "energy_above_hull_meV_per_atom": 20, "magnetic_order": "none"}, "notes_on_the_results": {"notes": ["Another cut of this face gives 0.86 J/m², as the mean of its two sides."]}, "run_times": {"this_property": ["The learned potential PET-OMat, first guess at the structure, which DFT may not use (6 atoms): 10 s on 4 vCPUs (AMD EPYC).", "The learned potential PET-OMat, screening and relaxations of candidate slabs, 3 runs (at most 112 atoms): from 15 s (1 face) to 7.0 min (14 faces) on 16 vCPUs (AMD EPYC), summing to 8.2 min.", "r²SCAN relaxation in a fixed cell, 3 runs (cell with vacuum): from 13 s (12 atoms, 66 k-points, 5 steps) to 1.8 min (48 atoms, 24 k-points, 4 steps) on 16 vCPUs, summing to 3.0 min.", "r²SCAN relaxation in a fixed cell (6 atoms, 121 k-points, cell with vacuum, 5 steps): 33 s on 4 vCPUs (Intel Xeon).", "r²SCAN single point, 5 runs: from 9 s (12 atoms, 128 k-points, cell with vacuum) to 1.8 min (30 atoms, 64 k-points, cell with vacuum) on 16 vCPUs, summing to 4.3 min.", "r²SCAN single point, 3 runs (6 atoms): from 38 s (256 k-points, cell with vacuum) to 97 s (1,664 k-points) on 4 vCPUs (Intel Xeon), summing to 2.9 min.", "Together these used 4.4 vCPU-hours.", "These runs were for 4 cuts of its faces together."]}}